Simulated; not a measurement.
{"formula": "GeSe2", "space_group": "P2_1/c", "property": "effective masses", "method": {"name": "r²SCAN+rVV10 without spin–orbit coupling or phonons, as the bare bands' conductivity masses, averaged over each edge's carriers at 300 K", "program": "The DFT code and BoltzTraP2 26.3.1", "known_error": "In our tests against HSE06 with spin–orbit coupling, r²SCAN's mean masses were 8% off for the electrons of 12 semiconductors and 13% off for the holes of nine, which were mostly too light."}, "notes": ["The layers lie in the ab plane.", "A carrier's mass is the harmonic mean over directions.", "The distance to the next band is the least at one k-point, among the states within 0.1 eV of the edge.", "The remaining notes are on the crystal's structure and ground state.", "A real form can lie above another if it is made at high pressure or temperature. DFT can also misrank two forms, as r²SCAN puts rutile above anatase, and hcp Co above bcc.", "The gap in r²SCAN+rVV10 is typically 20 to 30% too narrow, by our tests."], "caution": "The crystal's structure or ground state is in some doubt; see the notes after the results.", "structure": {"cell": {"a": 7.035, "b": 16.937, "c": 11.844, "beta": 90.84}, "sites": [["Ge", "4e", 0.1708, 0.1492, 0.2772], ["Ge", "4e", 0.1592, 0.5005, 0.2994], ["Ge", "4e", 0.342, 0.1537, 0.7216], ["Ge", "4e", 0.326, 0.6903, 0.2269], ["Se", "4e", 0.0824, 0.6605, 0.0948], ["Se", "4e", 0.1585, 0.2449, 0.1334], ["Se", "4e", 0.174, 0.0223, 0.1927], ["Se", "4e", 0.2296, 0.116, 0.9019], ["Se", "4e", 0.2774, 0.0358, 0.6195], ["Se", "4e", 0.326, 0.6775, 0.791], ["Se", "4e", 0.3278, 0.6071, 0.3863], ["Se", "4e", 0.4259, 0.1705, 0.4034]], "relaxed_in": "r²SCAN+rVV10", "starting_structure": "a calculated one from the Materials Project"}, "values": {"electron_mass_mₑ": 0.9, "electron_masses_by_direction_mₑ": {"along a": 0.38, "along b": 2.2, "normal to the ab plane": 4.2}, "electron_mass_within_layers_mₑ": 0.65, "electron_density_of_states_mass_mₑ": 1.2, "effective_density_of_conduction_states_at_300_K_per_cm3": 3.4e+19, "conduction_bottom_at": "Γ", "distance_to_the_next_conduction_band_eV": 0.0, "hole_mass_mₑ": 1.7, "hole_masses_by_direction_mₑ": {"along a": 0.7, "along b": 4.9, "along c": 7.6}, "hole_mass_within_layers_mₑ": 1.2, "hole_density_of_states_mass_mₑ": 3.3, "effective_density_of_valence_states_at_300_K_per_cm3": 1.5e+20, "valence_top_at": "Γ", "distance_to_the_next_valence_band_eV": 0.0}, "ground_state": {"method": "r²SCAN+rVV10", "program": "dft", "energy_above_hull_meV_per_atom": 9, "magnetic_order": "none"}, "notes_on_the_results": {"notes": ["The remaining notes are on the crystal's structure and ground state.", "The crystal lies 9 meV per atom above another structure of this formula, one from the Materials Project in space group I-42d, whose strongest bonds, judged by their lengths, form a three-dimensional network."]}, "run_times": {"this_property": ["r²SCAN+rVV10 single point with band energies, 7 runs (48 atoms, 8 k-points): from 17 s (bands at 1 k-point) to 8.2 min (bands at 320 k-points) on 16 vCPUs (AMD EPYC), summing to 31 min.", "BoltzTraP2, band interpolation and Boltzmann transport (48 atoms, 18 bands, 614 irreducible k-points): 8 s on 4 vCPUs (Intel Xeon).", "Together these used 8.3 vCPU-hours."]}}